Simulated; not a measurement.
{"formula": "La3AgSiS7", "space_group": "P6_3", "property": "Bader charges", "method": {"name": "r²SCAN, with Bader's analysis of the density", "program": "our DFT code", "known_error": "In our tests on over 100 crystals, our DFT code's and VASP's mean charges of an element differed by 0.01 e in the median, and by about 0.3 e at most, in perchlorates, where our DFT code's match a calculation with all the electrons."}, "notes": ["Sites are numbered by element in the order of the structure's list, and are given only where an element's atoms differ by 0.05 e or more.", "A Bader charge is not an oxidation state: in a salt it's usually smaller, and in an alloy it also counts how the atoms share the space.", "Our own script averages the atoms' charges, and gives any maximum of the density on a bond between two like atoms of a non-metal or metalloid to those atoms.", "The remaining notes are on the crystal's structure and ground state.", "r²SCAN puts Cu's and Ag's filled d levels too high, so such a compound's gap is typically 0.6 to 1.1 eV too narrow, and can close."], "values": {"mean_charges_e": {"Ag": 0.25, "La": 1.96, "Si": 2.71, "S": -1.26}, "charges_of_unlike_sites_e": {"S1": -1.38, "S2": -1.14, "S3": -1.34}, "mean_basin_volumes_Å3": {"Ag": 17.8, "La": 20.9, "Si": 5.5, "S": 27.4}}, "structure": {"cell": {"a": 10.497, "c": 5.817}, "sites": [["Ag", "2a", 0, 0, 0], ["La", "6c", 0.121, 0.3596, 0.0363], ["Si", "2b", "1/3", "2/3", 0.6251], ["S", "2b", "1/3", "2/3", 0.2638], ["S", "6c", 0.0868, 0.2637, 0.5243], ["S", "6c", 0.1194, 0.5935, 0.7659]], "relaxed_in": "r²SCAN", "starting_structure": "a measured one from the Crystallography Open Database"}, "ground_state": {"method": "r²SCAN", "program": "our DFT code", "energy_above_hull_meV_per_atom": 0, "magnetic_order": "none"}, "run_times": {"this_property": ["Our DFT code, r²SCAN single point with Bader charges (24 atoms, 112 k-points): 16 s on 16 vCPUs (AMD EPYC)."]}}